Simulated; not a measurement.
{"material": "amorphous Ti₄₆Ge₃₃Ta₂₁ oxide", "family": "optical oxide films and glasses", "design": {"base": "Ti", "second": "Ge", "second_percent": 33, "third": "Ta", "third_percent": 21, "fourth": null, "fourth_percent": 0}, "nominal_atomic_percent": {"Ge": 10.63, "O": 67.79, "Ta": 6.76, "Ti": 14.81}, "method": "One cell of this glass, which learned potentials quenched from the melt and DFT then relaxed. One cell's values scatter about the glass's. Springs kept the hot anions from pairing. So fast a quench leaves more disorder than a real glass has, and the composition may really crystallise or unmix. VASP then calculated the cells in r²SCAN+rVV10 at one k-point, without spin. A cell counts as relaxed if no force is over 0.15 eV/Å. A learned potential proposes how the ions follow a strain or a field, and directions in which it slides are pinned. That can leave one cell's modulus a fifth too high. The moduli are Voigt's averages, an upper bound. Neighbours are counted within 1.32 times the cation's usual distance to its three nearest anions, and their means are over the cations. The mean bond length averages each kind of bond's median. The formation energy is from the elements' crystals and molecules, whose runs had their own cutoff and k-meshes, with no correction. The electrons' responses are plain r²SCAN's. The spectrum is of independent electrons on a finer mesh, with the empty bands raised by HSE06's shift. Tauc's line is fitted where α is 30,000 to 200,000 per cm, and no gap is given where it ends well below the cells' lowest transitions. The index is at 633 nm, from ε∞ in a finite field, with that spectrum's dispersion.", "check_against_measurements": {"summary": "Against measurements on dense films and bulk glasses of oxides and oxynitrides, this method's mean error, and its root-mean-square error in a change, were: density 1% low and 5% (45 cases); Young's modulus 18% low and 21% (29 cases); index 1% high and 3% (34 cases); dielectric constant κ 3% low and 37% (76 cases); Tauc gap 13% low and 23% (31 cases, and 1 with no value). Over amorphous materials of all sorts, they were 1% high and 2% for 50 bond lengths, and 1% high and 13% for 53 coordination numbers. No formation energy or thermal conductivity was compared.", "properties": {"density": {"bar": "met", "least_change_taken_as_resolved": "12%"}, "Young's modulus": {"bar": "missed, with an error in a change of 21% (23% among films), against a bar of 11% and 64% for predicting no change", "least_change_taken_as_resolved": "26%"}, "refractive index": {"bar": "missed, with an error in a change of 4.1% among films, against a bar of 3.5% and 19% for predicting no change", "least_change_taken_as_resolved": "7%"}, "dielectric constant κ": {"bar": "missed, with an error in a change of 37% (45% among films), against a bar of 15% and 90% for predicting no change", "least_change_taken_as_resolved": "57%"}, "Tauc gap": {"bar": "missed, with an error in a change of 23%, against a bar of 9% and 39% for predicting no change", "least_change_taken_as_resolved": "26%"}, "mean bond length": {"bar": "missed, with an error in a change of 2.7% among films, against a bar of 2% and 22% for predicting no change", "least_change_taken_as_resolved": "4%"}, "mean coordination number": {"bar": "missed, with an error in a change of 13% (15% among films), against a bar of 10% and 69% for predicting no change", "least_change_taken_as_resolved": "17%"}}}, "atoms_in_the_cell": {"Ge": 10, "O": 70, "Ta": 8, "Ti": 15}, "density_g_per_cm3": 4.863, "youngs_modulus_gpa": 96.377, "mean_coordination": 5.182, "mean_bond_length_angstrom": 1.892, "formation_energy_ev_per_atom": -2.763, "static_dielectric_constant": 15.394, "refractive_index": 2.071, "tauc_gap_ev": 4.292, "bulk_modulus_gpa": 75.546, "shear_modulus_gpa": 37.432, "electronic_dielectric_constant": 4.102, "hse06_gap_between_levels_at_gamma_ev": 4.405, "failures": [], "structure_from_the_learned_potential": {"cubic_cell_side_angstrom": 11.097, "positions_angstrom": {"Ge": [[7.728, 9.901, 7.916], [9.178, 1.518, 8.957], [9.576, 9.906, 10.281], [1.2, 8.437, 9.716], [2.49, 9.902, 7.066], [8.817, 5.649, 2.863], [8.016, 4.201, 10.048], [3.101, 6.051, 8.319], [10.197, 7.103, 5.138], [5.392, 0.078, 0.968]], "O": [[8.368, 7.016, 1.898], [4.183, 5.812, 10.777], [10.708, 2.25, 8.673], [2.297, 1.599, 9.115], [6.82, 4.157, 5.833], [9.772, 1.844, 5.018], [4.285, 2.328, 6.259], [7.971, 2.752, 9.044], [8.613, 5.65, 9.127], [7.988, 9.796, 6.182], [7.307, 6.638, 7.038], [1.523, 4.376, 1.897], [6.992, 7.265, 10.439], [2.338, 2.688, 4.073], [2.676, 5.431, 3.823], [9.569, 4.01, 11.015], [4.144, 2.857, 10.524], [4.416, 10.603, 2.262], [4.312, 0.254, 10.649], [2.825, 4.391, 8.71], [3.13, 2.197, 1.774], [5.724, 9.872, 4.563], [5.221, 7.726, 1.37], [9.533, 8.456, 4.216], [10.418, 5.198, 2.266], [6.947, 1.283, 6.173], [4.795, 6.508, 8.211], [0.207, 9.847, 10.484], [4.751, 4.241, 1.64], [3.941, 10.396, 7.924], [0.08, 7.876, 1.995], [4.912, 6.065, 5.457], [2.135, 9.852, 2.87], [2.186, 8.83, 0.109], [6.342, 4.804, 9.395], [9.044, 5.82, 4.626], [10.475, 10.41, 2.077], [0.193, 4.89, 8.553], [8.735, 10.941, 4.091], [9.061, 0.398, 7.6], [1.753, 0.403, 0.985], [0.758, 0.824, 3.697], [0.676, 6.801, 4.429], [7.052, 2.188, 3.754], [3.043, 8.977, 5.678], [8.909, 8.954, 0.468], [6.702, 0.017, 8.722], [2.47, 6.877, 1.602], [6.372, 8.726, 8.336], [4.892, 3.288, 3.76], [1.499, 2.994, 6.786], [1.361, 9.111, 8.095], [9.013, 9.122, 8.825], [1.765, 0.284, 6.522], [6.993, 7.494, 4.418], [7.435, 4.638, 2.929], [6.942, 3.88, 0.444], [10.89, 7.373, 9.783], [10.202, 2.307, 2.03], [1.149, 3.003, 10.825], [4.455, 8.558, 10.073], [2.467, 6.441, 6.741], [6.188, 1.545, 1.358], [2.388, 7.041, 9.591], [6.382, 9.953, 0.159], [3.368, 0.415, 4.459], [10.23, 7.102, 6.844], [3.865, 7.829, 3.701], [7.589, 9.313, 2.536], [9.146, 0.505, 10.391]], "Ta": [[6.325, 3.213, 2.287], [6.969, 8.17, 0.934], [5.156, 10.07, 9.288], [1.152, 6.173, 2.632], [3.973, 9.649, 3.964], [5.992, 2.635, 5.311], [2.553, 1.849, 5.77], [1.219, 3.245, 8.698]], "Ti": [[10.11, 1.032, 3.38], [9.619, 8.83, 2.304], [10.21, 6.3, 8.517], [2.738, 1.719, 10.817], [2.364, 0.827, 2.853], [5.12, 4.295, 10.79], [8.601, 0.67, 5.758], [1.139, 9.806, 1.343], [7.457, 9.224, 4.385], [3.685, 7.426, 0.246], [3.3, 6.701, 5.11], [10.921, 3.583, 0.994], [6.759, 6.037, 5.494], [3.192, 3.788, 2.77], [6.498, 6.659, 8.698]]}}, "structure_relaxed_by_dft": {"cubic_cell_side_angstrom": 11.106, "positions_angstrom": {"Ge": [[7.747, 9.922, 7.924], [9.195, 1.536, 8.944], [9.577, 9.922, 10.305], [1.212, 8.473, 9.746], [2.468, 10.108, 7.182], [8.822, 5.619, 2.842], [8.011, 4.214, 10.051], [3.108, 6.093, 8.3], [10.199, 7.075, 5.14], [5.343, 0.097, 1.027]], "O": [[8.347, 6.996, 1.9], [4.197, 5.851, 10.756], [10.726, 2.254, 8.602], [2.307, 1.63, 9.083], [7.006, 4.052, 5.803], [9.761, 1.838, 4.987], [4.272, 2.421, 6.235], [7.984, 2.772, 9.03], [8.613, 5.698, 9.201], [7.979, 9.779, 6.186], [7.33, 6.572, 7.058], [1.532, 4.389, 1.811], [6.94, 7.25, 10.49], [2.329, 2.682, 3.983], [2.677, 5.341, 3.773], [9.568, 3.958, 11.014], [4.108, 2.881, 10.504], [4.337, 10.743, 2.346], [4.275, 0.26, 10.697], [2.81, 4.437, 8.731], [3.162, 2.18, 1.724], [5.703, 9.873, 4.529], [5.175, 7.791, 1.433], [9.536, 8.423, 4.208], [10.421, 5.158, 2.253], [6.897, 1.216, 6.118], [4.803, 6.54, 8.179], [0.197, 9.842, 10.565], [4.751, 4.262, 1.6], [3.944, 10.536, 8.032], [0.047, 7.82, 1.986], [5.039, 5.754, 5.409], [2.163, 9.808, 2.91], [2.203, 8.849, 0.138], [6.331, 4.809, 9.353], [9.023, 5.797, 4.622], [10.502, 10.377, 2.099], [0.168, 4.914, 8.595], [8.767, 10.902, 4.098], [9.036, 0.404, 7.586], [1.755, 0.395, 1.011], [0.793, 0.767, 3.717], [0.638, 6.698, 4.404], [6.997, 2.116, 3.695], [3.062, 9.244, 5.794], [8.872, 8.983, 0.481], [6.74, 0.019, 8.78], [2.497, 6.882, 1.624], [6.394, 8.743, 8.367], [4.893, 3.279, 3.716], [1.516, 3.128, 6.754], [1.35, 9.238, 8.16], [9.043, 9.139, 8.833], [1.714, 0.447, 6.592], [6.972, 7.473, 4.484], [7.463, 4.58, 2.927], [6.929, 3.948, 0.422], [10.908, 7.406, 9.786], [10.276, 2.256, 2.023], [1.141, 2.981, 10.799], [4.465, 8.566, 10.075], [2.537, 6.45, 6.677], [6.192, 1.577, 1.237], [2.392, 7.086, 9.57], [6.337, 9.968, 0.219], [3.367, 0.461, 4.504], [10.236, 7.095, 6.846], [3.836, 7.78, 3.908], [7.598, 9.283, 2.562], [9.192, 0.527, 10.387]], "Ta": [[6.311, 3.199, 2.25], [6.943, 8.174, 0.969], [5.185, 10.107, 9.347], [1.123, 6.169, 2.598], [3.888, 9.648, 4.087], [6.002, 2.627, 5.286], [2.542, 1.94, 5.736], [1.222, 3.271, 8.676]], "Ti": [[10.167, 0.986, 3.377], [9.603, 8.807, 2.312], [10.203, 6.325, 8.543], [2.741, 1.705, 10.799], [2.436, 0.842, 2.858], [5.099, 4.326, 10.74], [8.597, 0.665, 5.731], [1.147, 9.825, 1.378], [7.418, 9.212, 4.416], [3.687, 7.463, 0.26], [3.446, 6.429, 5.078], [10.938, 3.548, 0.964], [6.892, 5.944, 5.49], [3.205, 3.794, 2.679], [6.493, 6.685, 8.708]]}}, "run_times": ["melt and quench on the learned potential PET-MAD-S 1.6 (with VASP's single points, to correct its pressure), 6 runs (99 to 103 atoms): 8,231 to 14,584 s each on 4 vCPUs (AMD EPYC).", "r²SCAN+rVV10 relaxation in VASP, 6 runs (99 to 103 atoms): 879 to 3,944 s each on 16 vCPUs (AMD EPYC, Intel Xeon).", "r²SCAN response to a field in VASP, 4 runs (99 to 103 atoms): 1,158 to 2,937 s each on 16 vCPUs (AMD EPYC, Intel Xeon).", "r²SCAN response to a field in VASP (again, by damped steps, as the Born charges had missed their sum rule) (99 atoms): 3,376 s on 16 vCPUs (AMD EPYC).", "r²SCAN+rVV10 force constants in VASP, 4 runs (99 to 103 atoms): 1,302 to 1,564 s each on 16 vCPUs (AMD EPYC, Intel Xeon).", "r²SCAN+rVV10 elastic constants in VASP, 6 runs (99 to 103 atoms): 1,672 to 2,894 s each on 16 vCPUs (AMD EPYC, Intel Xeon).", "HSE06 levels in VASP, 4 runs (99 to 103 atoms): 210 to 535 s each on 16 vCPUs (AMD EPYC, Intel Xeon).", "r²SCAN optical spectrum in VASP, 4 runs (99 to 103 atoms): 688 to 1,228 s each on 16 vCPUs (AMD EPYC, Intel Xeon)."]}